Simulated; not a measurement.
{"formula": "TiTa6W2", "space_group": "C2/m", "property": "electric field gradients and quadrupole couplings", "method": {"name": "r²SCAN", "program": "dft", "known_error": "In our tests on 74 crystals, 83 quadrupole couplings of various elements lay typically 10% from the measured ones, and within 25% four times in five, though small ones can be far off."}, "notes": ["The gradients are for atoms at rest. Vzz is the tensor's principal value of largest size. A coupling is the size of eQVzz/h, for the isotope's tabulated quadrupole moment Q (Stone, IAEA, INDC(NDS)-0833, 2021). A site's number counts its element's sites in the structure's order.", "Spin–orbit coupling is left out, which can move the gradients at and beside Ta and W. In our tests it moved some heavy elements' by next to nothing, and Bi's in Bi₂Se₃ by over half.", "We haven't compared a gradient at W with measurement, so the known error doesn't cover it."], "caution": "Some of these results are doubtful; see the notes after them.", "values": {"sites": {"Ti": {"Vzz_1e21_V_per_m2": -1.88, "asymmetry": 0.49, "Vzz_axis": "at 37° to its shortest bond (to W)", "isotope": "49Ti", "quadrupole_coupling_size_MHz": 11.3, "highest_NQR_line_MHz": 2.35}, "Ta1": {"Vzz_1e21_V_per_m2": 4.85, "asymmetry": 0.6, "isotope": "181Ta", "quadrupole_coupling_size_MHz": 372, "highest_NQR_line_MHz": 76.7}, "Ta2": {"Vzz_1e21_V_per_m2": 2.72, "asymmetry": 0.32, "isotope": "181Ta", "quadrupole_coupling_size_MHz": 208, "highest_NQR_line_MHz": 44.2}, "Ta3": {"Vzz_1e21_V_per_m2": -5.29, "asymmetry": 0.03, "isotope": "181Ta", "quadrupole_coupling_size_MHz": 406, "highest_NQR_line_MHz": 86.9}, "W": {"Vzz_1e21_V_per_m2": 5.22, "asymmetry": 0.88}}}, "structure": {"cell": {"a": 10.305, "b": 3.253, "c": 9.86, "beta": 108.57}, "sites": [["Ti", "2a", 0, 0, 0], ["Ta", "4i", 0.0069, 0, 0.3291], ["Ta", "4i", 0.3252, 0, 0.1142], ["Ta", "4i", 0.3311, 0, 0.437], ["W", "4i", 0.3332, 0, 0.7782]], "relaxed_in": "r²SCAN", "starting_structure": "a calculated one from the Alexandria database"}, "ground_state": {"method": "r²SCAN", "program": "dft", "energy_above_hull_meV_per_atom": 30, "magnetic_order": "none"}, "notes_on_the_results": {"notes": ["At Ta1, Ta2, Ta3 and W, a coarser mesh of k-points may change the gradient by up to a quarter, or by 0.04 × 10²¹ V/m² where it is small.", "Where the asymmetry is near 1, Vzz's sign and axis say little."]}, "run_times": {"this_property": ["r²SCAN single point with electric field gradients, 2 runs (9 atoms): 18 s (1,458 k-points) and 34 s (2,625 k-points) on 16 vCPUs (AMD EPYC)."]}}